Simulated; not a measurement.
{"formula": "CdZnGe2As4", "space_group": "I-4", "property": "Bader charges", "method": {"name": "r²SCAN, with Bader's analysis of the density", "program": "our DFT code", "known_error": "In our tests on over 100 crystals, our DFT code's and VASP's mean charges of an element differed by 0.01 e in the median, and by about 0.3 e at most, in perchlorates, where our DFT code's match a calculation with all the electrons."}, "notes": ["A Bader charge is not an oxidation state: in a salt it's usually smaller, and in an alloy it also counts how the atoms share the space.", "Our own script averages the atoms' charges, and gives any maximum of the density on a bond between two like atoms of a non-metal or metalloid to those atoms."], "caution": "The crystal's structure or ground state is in some doubt; see the notes after the results.", "structure": {"cell": {"a": 5.818, "c": 11.288}, "sites": [["Cd", "2a", 0, 0, 0], ["Zn", "2c", 0, 0.5, 0.25], ["Ge", "2b", 0, 0, 0.5], ["Ge", "2d", 0, 0.5, 0.75], ["As", "8g", 0.2352, 0.2385, 0.6299]], "relaxed_in": "r²SCAN", "starting_structure": "a calculated one from the Open Quantum Materials Database"}, "values": {"mean_charges_e": {"Cd": 0.53, "Zn": 0.59, "Ge": 0.53, "As": -0.55}, "mean_basin_volumes_Å3": {"Cd": 22.5, "Zn": 16.4, "Ge": 19.5, "As": 28.3}}, "ground_state": {"method": "r²SCAN", "program": "our DFT code", "energy_above_hull_meV_per_atom": 10, "magnetic_order": "none"}, "notes_on_the_results": {"notes": ["The remaining notes are on the crystal's structure and ground state.", "In r²SCAN, a gap as narrow as this crystal's is often half the real one, or less."]}, "run_times": {"this_property": ["Our DFT code, r²SCAN single point with Bader charges (8 atoms, 200 k-points): 31 s on 4 vCPUs (AMD EPYC)."]}}